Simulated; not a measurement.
{"formula": "Y3HfP4", "space_group": "Cmmm", "property": "electric field gradients and quadrupole couplings", "method": {"name": "r²SCAN", "program": "dft", "known_error": "In our tests on 74 crystals, 83 quadrupole couplings of various elements lay typically 10% from the measured ones, and within 25% four times in five, though small ones can be far off."}, "notes": ["The gradients are for atoms at rest. Vzz is the tensor's principal value of largest size. A coupling is the size of eQVzz/h, for the isotope's tabulated quadrupole moment Q (Stone, IAEA, INDC(NDS)-0833, 2021). A site's number counts its element's sites in the structure's order.", "Spin–orbit coupling is left out, which can move the gradients at and beside Hf. In our tests it moved some heavy elements' by next to nothing, and Bi's in Bi₂Se₃ by over half."], "caution": "Some of these results are doubtful; see the notes after them.", "values": {"sites": {"Y1": {"Vzz_1e21_V_per_m2": -0.67, "asymmetry": 0.84}, "Y2": {"Vzz_1e21_V_per_m2": 0.72, "asymmetry": 0.48}, "Hf": {"Vzz_1e21_V_per_m2": -3.19, "asymmetry": 0.74, "Vzz_axis": "along b (towards a neighbouring P)", "isotope": "177Hf", "quadrupole_coupling_size_MHz": 260, "highest_NQR_line_MHz": 52.5}, "P1": {"Vzz_1e21_V_per_m2": -1.37, "asymmetry": 0.17}, "P2": {"Vzz_1e21_V_per_m2": 1.29, "asymmetry": 0.0}}}, "structure": {"cell": {"a": 7.876, "b": 11.086, "c": 3.916}, "sites": [["Y", "2a", 0, 0, 0], ["Y", "4f", 0.25, 0.25, 0.5], ["Hf", "2b", 0.5, 0, 0], ["P", "4h", 0.264, 0, 0.5], ["P", "4i", 0, 0.2577, 0]], "relaxed_in": "r²SCAN", "starting_structure": "a calculated one from the Alexandria database"}, "ground_state": {"method": "r²SCAN", "program": "dft", "energy_above_hull_meV_per_atom": 12, "magnetic_order": "none"}, "notes_on_the_results": {"notes": ["At Y1, Y2, P1 and P2, a coarser mesh of k-points may change the gradient by up to a quarter, or by 0.04 × 10²¹ V/m² where it is small.", "Where the asymmetry is near 1, Vzz's sign and axis say little."]}, "run_times": {"this_property": ["r²SCAN single point with electric field gradients, 2 runs (8 atoms): 11 s (1,024 k-points) and 14 s (2,448 k-points) on 16 vCPUs (AMD EPYC)."]}}